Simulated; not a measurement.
{"formula": "Li2SO4", "space_group": "Cmcm", "property": "effective masses", "method": {"name": "r²SCAN without spin–orbit coupling or phonons, as the bare bands' conductivity masses, averaged over each edge's carriers at 300 K", "program": "The DFT code and BoltzTraP2 26.3.1", "known_error": "In our tests against HSE06 with spin–orbit coupling, r²SCAN's mean masses were 8% off for the electrons of 12 semiconductors and 13% off for the holes of nine, which were mostly too light."}, "notes": ["A carrier's mass is the harmonic mean over directions.", "The distance to the next band is the least at one k-point, among the states within 0.1 eV of the edge.", "Coordinates of k are in the reciprocal axes of the conventional cell.", "The remaining notes are on the crystal's structure and ground state.", "A real form can lie above another if it is made at high pressure or temperature. DFT can also misrank two forms, as r²SCAN puts rutile above anatase, and hcp Co above bcc.", "The gap in r²SCAN is typically 20 to 30% too narrow, by our tests."], "structure": {"cell": {"a": 5.483, "b": 8.121, "c": 6.1}, "sites": [["Li", "4a", 0, 0, 0], ["Li", "4c", 0, 0.3271, 0.25], ["S", "4c", 0, 0.6467, 0.25], ["O", "8f", 0, 0.2484, 0.5535], ["O", "8g", 0.2181, 0.5369, 0.25]], "relaxed_in": "r²SCAN", "starting_structure": "a calculated one from the Materials Project"}, "values": {"electron_mass_mₑ": 0.66, "electron_masses_by_direction_mₑ": {"along c": 0.64, "along a": 0.64, "along b": 0.68}, "electron_density_of_states_mass_mₑ": 0.65, "effective_density_of_conduction_states_at_300_K_per_cm3": 1.3e+19, "conduction_bottom_at": "Γ", "distance_to_the_next_conduction_band_eV": 1.58, "hole_mass_mₑ": 2.5, "hole_masses_by_direction_mₑ": {"along a": 1.8, "along c": 2.7, "along b": 3.5}, "hole_density_of_states_mass_mₑ": 2.5, "effective_density_of_valence_states_at_300_K_per_cm3": 9.8e+19, "valence_top_at": "zone-boundary point k = (0, 1, 0)", "distance_to_the_next_valence_band_eV": 0.45}, "ground_state": {"method": "r²SCAN", "program": "dft", "energy_above_hull_meV_per_atom": 35, "magnetic_order": "none"}, "notes_on_the_results": {"notes": ["The remaining notes are on the crystal's structure and ground state.", "The crystal lies 35 meV per atom above another structure of this formula, a measured one (COD 2106816) in space group P2_1/c."]}, "run_times": {"this_property": ["r²SCAN single point with band energies (14 atoms, 60 k-points, bands at 78 k-points): 11 s on 4 vCPUs (AMD EPYC).", "r²SCAN single point with band energies, 4 runs (14 atoms, 60 k-points): from 7 s (bands at 186 k-points) to 9 s (bands at 320 k-points) on 16 vCPUs (AMD EPYC), summing to 31 s.", "BoltzTraP2, band interpolation and Boltzmann transport (14 atoms, 3 bands, 349 irreducible k-points): 5 s on 4 vCPUs (AMD EPYC).", "Together these used 9.3 vCPU-minutes."]}}